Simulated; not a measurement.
{"formula": "Mn2FeIr", "space_group": "I-4m2", "property": "Mössbauer parameters", "of": {"nucleus": "193Ir"}, "method": {"name": "r²SCAN", "program": "dft", "known_error": "These runs use the DFT code's usual PAW data, as the ground state did."}, "notes": ["The hyperfine field rests on the calculated magnetic order, leaves out its orbital and dipolar parts, which can be as large, and isn't given as a value. It has hardly been tested at this nucleus, and may be several times off.", "Spin–orbit coupling is left out, which can move the gradients at and beside Ir. In our tests it moved some heavy elements' by next to nothing, and Bi's in Bi₂Se₃ by over half.", "The gradients are those of the magnetic state, whose order, uneven filling of the orbitals or slight distortion can give a site a gradient or an asymmetry that the structure's symmetry forbids.", "The remaining notes are on the crystal's structure and ground state.", "r²SCAN can give a metal moments that are too large, or that the real one lacks, and can choose the wrong order.", "r²SCAN's large moments on Mn made several metals' volumes over 5% too large in our tests."], "structure": {"cell": {"a": 3.821, "c": 7.379}, "sites": [["Mn", "2a", 0, 0, 0], ["Mn", "2c", 0, 0.5, 0.25], ["Fe", "2b", 0, 0, 0.5], ["Ir", "2d", 0, 0.5, 0.75]], "relaxed_in": "r²SCAN", "starting_structure": "a calculated one from the Alexandria database"}, "values": {"sites": {"Ir": {"isomer_shift_mm_per_s": 1.03, "quadrupole_splitting_mm_per_s": 0.85, "Vzz_1e21_V_per_m2": 5.53, "asymmetry": 0, "Vzz_axis": "along c", "contact_hyperfine_field_T": null}}}, "ground_state": {"method": "r²SCAN", "program": "dft", "energy_above_hull_meV_per_atom": null, "magnetic_order": "ferrimagnetic"}, "notes_on_the_results": {"notes": ["The parameters are for atoms at rest. Velocities are for the γ ray of 73 keV. The splitting has the sign of eQVzz, for the ground level's tabulated quadrupole moment Q of +751 mb (Stone, IAEA, INDC(NDS)-0833, 2021).", "At Ir the calculation gives a contact hyperfine field of −36.9 T, counted as positive along the crystal's net spin moment.", "By Löwdin's projections in the DFT code, Ir's d orbitals hold 8.18 electrons, and dxy + dx²−y² − (dxz + dyz)/2 − dz² is +0.03, with z along the axis of Vzz. These counts move charge from anions to cations, so they compare only between sites with like neighbours, and to about 0.03 electron. A positive imbalance makes Vzz more positive, but uneven p orbitals, which aren't counted, often outweigh it.", "The isomer shift is against Ir metal, from the density at the nucleus by a straight line that is fitted to the measured shifts of 7 sites. So few sites make the known error itself unsure, and five of them are complex ions, which we calculated in salts of our own choice.", "The remaining notes are on the crystal's structure and ground state.", "We don't give the energy above the hull, which is in doubt."]}, "run_times": {"this_property": ["r²SCAN single point with electric field gradients (4 atoms, 21,296 k-points, spin-polarised): 76 s on 16 vCPUs (Intel Xeon).", "r²SCAN single point with electric field gradients on a coarser k-mesh as a check (4 atoms, 7,776 k-points, spin-polarised): 92 s on 4 vCPUs (Intel Xeon).", "r²SCAN single point (4 atoms, 3,888 k-points, spin-polarised): 2.1 min on 4 vCPUs (AMD EPYC).", "Together these used 35 vCPU-minutes."]}}